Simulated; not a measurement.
{"formula": "SrMnIrSi2", "space_group": "I-4m2", "property": "electric field gradients and quadrupole couplings", "method": {"name": "r²SCAN", "program": "dft", "known_error": "These runs use the DFT code's usual PAW data, as the ground state did."}, "notes": ["The gradients are for atoms at rest. Vzz is the tensor's principal value of largest size. A coupling is the size of eQVzz/h, for the isotope's tabulated quadrupole moment Q (Stone, IAEA, INDC(NDS)-0833, 2021).", "Spin–orbit coupling is left out, which can move the gradients at and beside Ir. In our tests it moved some heavy elements' by next to nothing, and Bi's in Bi₂Se₃ by over half.", "The gradients are those of the magnetic state, whose order, uneven filling of the orbitals or slight distortion can give a site a gradient or an asymmetry that the structure's symmetry forbids. Where it makes a site's atoms differ, the largest is given. An NQR line leaves out the hyperfine field of that order, which would split it.", "The remaining notes are on the crystal's structure and ground state.", "r²SCAN can give a metal moments that are too large, or that the real one lacks, and can choose the wrong order."], "caution": "Some of these results are doubtful; see the notes after them.", "values": {"sites": {"Sr": {"Vzz_1e21_V_per_m2": -4.03, "asymmetry": 0.0, "isotope": "87Sr", "quadrupole_coupling_size_MHz": 29.7, "highest_NQR_line_MHz": 4.95}, "Mn": {"Vzz_1e21_V_per_m2": 0.57, "asymmetry": 0.0, "isotope": "55Mn", "quadrupole_coupling_size_MHz": 4.56, "highest_NQR_line_MHz": 1.37}, "Ir": {"Vzz_1e21_V_per_m2": 1.61, "asymmetry": 0.0, "Vzz_axis": "along c", "isotope": "191Ir", "quadrupole_coupling_size_MHz": 31.9, "highest_NQR_line_MHz": 15.9}, "Si": {"Vzz_1e21_V_per_m2": 2.82, "asymmetry": 0.45}}}, "structure": {"cell": {"a": 4.08, "c": 10.678}, "sites": [["Sr", "2a", 0, 0, 0], ["Mn", "2c", 0, 0.5, 0.25], ["Ir", "2d", 0, 0.5, 0.75], ["Si", "4e", 0, 0, 0.3727]], "relaxed_in": "r²SCAN", "starting_structure": "a calculated one from the Alexandria database"}, "ground_state": {"method": "r²SCAN", "program": "dft", "energy_above_hull_meV_per_atom": 24, "magnetic_order": "ferromagnetic", "kind_of_order_is_decided_in_this_method": false}, "notes_on_the_results": {"notes": ["At Ir, a coarser mesh of k-points changes the gradient by 7%.", "By Löwdin's projections in the DFT code, Ir's d orbitals hold 8.09 electrons, and dxy + dx²−y² − (dxz + dyz)/2 − dz² is −0.09, with z along the axis of Vzz. These counts move charge from anions to cations, so they compare only between sites with like neighbours, and to about 0.03 electron. A positive imbalance makes Vzz more positive, but uneven p orbitals, which aren't counted, often outweigh it.", "The gradient at Ir is less sure than the known error says.", "At Sr, Mn and Si, a coarser mesh of k-points may change the gradient by up to a quarter, or by 0.04 × 10²¹ V/m² where it is small.", "The remaining notes are on the crystal's structure and ground state.", "The magnetic order is undecided, since the lowest states are too close to rank with confidence."]}, "run_times": {"this_property": ["r²SCAN single point with electric field gradients (5 atoms, 4,608 k-points, spin-polarised): 5.3 min on 4 vCPUs (Intel Xeon).", "r²SCAN single point with electric field gradients on a coarser k-mesh as a check (5 atoms, 2,048 k-points, spin-polarised): 91 s on 4 vCPUs (Intel Xeon).", "r²SCAN single point (5 atoms, 12×12×12 k-mesh, spin-polarised): 73 s on 4 vCPUs (AMD EPYC).", "Together these used 32 vCPU-minutes."]}}